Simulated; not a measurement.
{"formula": "Cs2TlBiF6", "space_group": "Fm-3m", "property": "refractive index and optical absorption", "method": {"name": "r²SCAN by independent particles, moved to HSE06's gap, without excitons, local fields, phonons or spin–orbit coupling", "program": "dft", "known_error": "In our tests on 54 crystals with direct gaps over 1.2 eV, it missed the refractive index measured below the gap by 3% on average, while Abbe numbers were about a quarter too high, and absorption near the edge was often only half the measured."}, "notes": ["The onsets share the error of HSE06's gap. In our tests on ten halides of Tl or Pb, HSE06 without spin–orbit coupling missed the measured gap by 0.3 eV on average, either way.", "In our tests on five halides of Tl or Pb, HSE06's gap with the coupling was 0.4 to 1.0 eV narrower than the measured one.", "The remaining notes are on the crystal's structure and ground state.", "A real form can lie above another if it is made at high pressure or temperature. DFT can also misrank two forms, as r²SCAN puts rutile above anatase, and hcp Co above bcc.", "Without spin–orbit coupling, the gap in r²SCAN of a compound of Pb, Bi or Po can be far wider than the real one, as it is in PbTe and Bi₂Te₃.", "With spin–orbit coupling a gap in r²SCAN is usually too narrow, so it needn't be nearer the real one than the gap without."], "caution": "Some of these results are doubtful; see the notes after them.", "structure": {"cell": {"a": 9.79}, "sites": [["Cs", "8c", 0.25, 0.25, 0.25], ["Tl", "4a", 0, 0, 0], ["Bi", "4b", 0.5, 0.5, 0.5], ["F", "24e", 0.2698, 0, 0]], "relaxed_in": "r²SCAN", "starting_structure": "a measured one from the Crystallography Open Database"}, "values": {"refractive_index_at_long_wavelengths": 1.69, "electronic_permittivity": 2.84, "refractive_index_at_589_nm": 1.72, "abbe_number": 23, "onset_of_direct_absorption_at_1_per_μm_eV": 3.91, "onset_above_band_gap_eV": 0.01, "onset_of_direct_absorption_at_10_per_μm_eV": 4.67, "direct_absorption_at_589_nm_per_μm": 0, "efficiency_of_an_ideal_solar_cell_0.5_μm_thick_by_direct_absorption_percent": 0.1}, "ground_state": {"method": "r²SCAN", "program": "dft", "energy_above_hull_meV_per_atom": 26, "magnetic_order": "none"}, "notes_on_the_results": {"notes": ["Every transition is moved up by 0.59 eV, which makes the least direct gap 3.90 eV, as in HSE06. That is also its band gap.", "The transition across r²SCAN's least direct gap, at Γ, is allowed: its Kane energy 2|p|²/m is 6.97 eV, as a mean over polarisations. That is summed over the 3 transitions within about 0.03 eV of the lowest.", "Up to 11 eV, the mean ε₂, smoothed, has peaks of 3.7 at 6.1 eV, 2.4 at 8.7 eV and 1.8 at 9.7 eV.", "Spin–orbit coupling, which is left out, narrows the least direct gap by 1.15 eV, and may move the onsets by as much. A solar cell's efficiency could be far from this one.", "The remaining notes are on the crystal's structure and ground state.", "Another structure of this formula, one from Alexandria in space group P2_1/c, lies 14 meV per atom below the crystal."]}, "run_times": {"this_property": ["HSE06 single point with band energies (10 atoms, 3×3×3 k-mesh, bands at 1 k-point): 12 s on 16 vCPUs (AMD EPYC).", "r²SCAN single point with independent-particle optics, 2 runs (10 atoms, 4×4×4 k-mesh): 10 s (1 k-point for the optics, 20 empty bands) and 1.8 min (44 empty bands) on 4 vCPUs (AMD EPYC).", "Together these used 11 vCPU-minutes."]}}